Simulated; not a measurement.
{"formula": "SbO2", "space_group": "C2/c", "property": "quasiparticle band gap", "method": {"name": "G₀W₀ from r²SCAN, without phonons or spin–orbit coupling, but for the values that name the coupling", "program": "dft", "known_error": "In our tests on 25 oxides such as SnO₂, CaO and LaAlO₃, G₀W₀ from r²SCAN missed 12 measured band gaps by 0.4 eV on average, either way, and lay 0.3 above 13 edges of absorption."}, "notes": ["For the gap with spin–orbit coupling, each band edge is moved as the coupling moves it in r²SCAN.", "Excitons absorb light below this gap: by some tens of meV in a covalent semiconductor, by up to several tenths of an eV in an oxide, and by 1 to 4 eV where molecular ions or separate groups, such as NO₂⁻ or VO₄³⁻, hold them.", "The DFT code gives the quasiparticle levels, and our own scripts extrapolate them in plane waves and k-points and interpolate them onto a denser mesh of k-points.", "Coordinates of k are in the reciprocal axes of the conventional cell."], "values": {"band_gap_eV": 4.14, "gap_type": "indirect", "valence_top_at": "Γ", "conduction_bottom_at": "near k = (0.63, 0, 0.03)", "least_direct_gap_eV": 4.22, "least_direct_gap_at": "near k = (0.36, 0, 0.08)", "numerical_error_eV": 0.06, "quasiparticle_weight_at_valence_top": 0.79, "quasiparticle_weight_at_conduction_bottom": 0.82, "gap_between_the_same_states_in_r²SCAN_eV": 2.83, "gap_between_the_same_states_with_bare_exchange_eV": 9.9, "band_gap_with_spin_orbit_eV": 4.12, "valence_top_with_spin_orbit_at": "near k = (0.17, 0, 0.1)", "least_direct_gap_with_spin_orbit_eV": 4.21}, "measured": ["Measured on SbO2 (Pna21): band gap 3.26 eV (powder, UV-vis absorption at room temperature)."], "structure": {"cell": {"a": 12.127, "b": 4.864, "c": 5.406, "beta": 104.21}, "sites": [["Sb", "4c", 0.25, 0.25, 0], ["Sb", "4e", 0, 0.2124, 0.25], ["O", "8f", 0.0938, 0.0876, 0.9657], ["O", "8f", 0.1924, 0.4483, 0.6761]], "relaxed_in": "r²SCAN", "starting_structure": "a measured one from the Crystallography Open Database"}, "ground_state": {"method": "r²SCAN", "program": "dft", "energy_above_hull_meV_per_atom": 0, "band_gap_eV": 2.82, "band_gap_with_spin_orbit_eV": 2.81, "magnetic_order": "none"}, "notes_on_the_results": {"notes": ["On 48 k-points, with the screening and the empty bands cut off at 100 eV, G₀W₀'s gap is an unconverged 4.13 eV. Extrapolating the mesh, from 16 and 48 points, changes that by −0.01 eV. Extrapolating the basis, by runs with harder PAW files and cutoffs of up to 260 eV on a coarser mesh, and by a remainder that is fitted to higher cutoffs in small cells, changes it by +0.03 eV. An edge lies between the mesh's points, where the correction is interpolated. The numerical error is about ±0.06 eV, mostly from the basis.", "Spin–orbit coupling changes r²SCAN's gap by under 0.02 eV."]}, "run_times": {"this_property": ["G₀W₀@r²SCAN quasiparticle energies with their ground state, 4 runs (12 atoms): from 13 s (2×2×2 k-mesh, 405 bands, 100 eV screening cutoff) to 42 s (2×2×2 k-mesh, 810 bands, 165 eV screening cutoff) on 4 vCPUs (AMD EPYC), summing to 94 s.", "G₀W₀@r²SCAN quasiparticle energies with their ground state, 2 runs (12 atoms): 18 s (48 k-points, 405 bands, 100 eV screening cutoff) and 39 s (2×2×2 k-mesh, 1,537 bands, 260 eV screening cutoff) on 16 vCPUs (AMD EPYC).", "r²SCAN single point with band energies, 2 runs (12 atoms, 60 k-points): 8 s (bands at 17 k-points) and 8 s (bands at 5 k-points) on 4 vCPUs (AMD EPYC).", "r²SCAN+SOC single point with band energies (12 atoms, 60 k-points, with a search for the band edges over many further k-points): 12 s on 16 vCPUs (AMD EPYC).", "Together these used 26 vCPU-minutes."]}}